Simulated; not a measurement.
{"formula": "CaZr2Ir3", "space_group": "P4/mmm", "property": "orbital make-up of the electronic states", "method": {"name": "r²SCAN, with Löwdin's projections of the states", "program": "our DFT code", "known_error": "In our tests on 61 crystals, our DFT code and VASP agreed within 0.05 eV on a centre and 1 point on a share nine times in ten, but another choice of orbitals often changes a share by 10 to 60% of itself, and typically moves a centre by 0.1 eV, or by 0.3 for an early metal's d and 0.7 for a metal's p."}, "notes": ["Our DFT code projects the states on free atoms' orbitals, made orthogonal by Löwdin's method, and our own script averages over energy, so counts and shares are approximate.", "A shell's centre is the mean energy of the middle 80% of its filled states, over all its element's atoms, and its marks are the means around their 10% and 90% points. Its count includes its share of the bonds, so a formally empty shell has one too.", "Energies are from the Fermi level, and states are counted down to −12 eV, or −17 for Zr 4d. A shell may have gaps between its marks, so its centre is a mean and needn't be a level. Weight in a distant band can pull a mark far out, and the centre too.", "Densities of states are of both spins, and are converged to about 5%, except beside narrow peaks and in dips. Those at the Fermi level are averaged over about 0.1 eV, so beside a steep edge they take in its tail.", "The rest of the states lies in shells that aren't named, such as most elements' outer s, or in no orbital, as between the atoms. Most metals' empty p shells aren't projected on, so their neighbours' counts and shares take in part of that weight.", "The empty d shell of Ca is projected on for the shares, and not for the counts.", "The d shell of Ca is wide enough to take in part of the neighbours' states, so its weight at the Fermi level can be too high.", "These states are calculated without spin–orbit coupling, which would split Ir 5d."], "structure": {"cell": {"a": 3.257, "c": 10.62}, "sites": [["Ca", "1a", 0, 0, 0], ["Zr", "2g", 0, 0, 0.337], ["Ir", "1d", 0.5, 0.5, 0.5], ["Ir", "2h", 0.5, 0.5, 0.1995]], "relaxed_in": "r²SCAN", "starting_structure": "a calculated one from the Alexandria database"}, "values": {"filled_shells": {"Zr 4d": {"electrons_per_atom": 3.0, "centre_eV": -3.62, "lower_mark_eV": -5.4, "upper_mark_eV": -1.3}, "Ir 5d": {"electrons_per_atom": 8.1, "centre_eV": -3.08, "lower_mark_eV": -4.7, "upper_mark_eV": -1.5}}, "states_at_the_fermi_level_per_eV_per_atom": 0.51, "mean_states_per_eV_per_atom_in_ranges_from_the_fermi_level": {"−1.5 to 0 eV": 0.41, "−0.3 to 0 eV": 0.39, "0 to 0.3 eV": 0.64, "0 to 1.5 eV": 0.81}, "shares_at_the_fermi_level_percent": {"Ir 5d": 50, "Zr 4d": 26, "Ca 3d": 6, "the rest": 18}, "states_at_the_fermi_level_per_eV_per_atom_of_its_element": {"Ca 3d": 0.18, "Zr 4d": 0.4, "Ir 5d": 0.51}}, "ground_state": {"method": "r²SCAN", "program": "our DFT code", "energy_above_hull_meV_per_atom": 18, "magnetic_order": "none"}, "notes_on_the_results": {"notes": ["Within 1.5 eV of the Fermi level the density of states, per eV and atom and averaged over about 0.1 eV, is highest (1.03) at +0.95 eV. Within 1.5 eV of the Fermi level it is lowest (0.29) at −0.70 eV."]}, "run_times": {"this_property": ["Our DFT code, r²SCAN single point with density of states, 2 runs (6 atoms, 484 k-points, 2,800-point k-mesh for the density of states): 30 to 32 s each on 4 vCPUs (AMD EPYC).", "Of these, the runs added for the analysis of the shells (methods run: r²SCAN) used 2.0 vCPU-minutes.", "Of these, the runs added for the analysis of the Fermi level (methods run: r²SCAN) used 2.1 vCPU-minutes.", "A calculation may also rest on runs that weren't added for it."]}}